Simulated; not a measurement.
{"formula": "C8H5ClN2O6", "space_group": "P-1", "property": "electric field gradients and quadrupole couplings", "method": {"name": "r²SCAN+rVV10", "program": "dft", "known_error": "In our tests on 74 crystals, 83 quadrupole couplings of various elements lay typically 10% from the measured ones, and within 25% four times in five, though small ones can be far off."}, "notes": ["The gradients are for atoms at rest. Vzz is the tensor's principal value of largest size. A coupling is the size of eQVzz/h, for the isotope's tabulated quadrupole moment Q (Stone, IAEA, INDC(NDS)-0833, 2021). A site's number counts its element's sites in the structure's order.", "Our tests had no ²H, and no ¹⁴N in a molecule. Where water or a CH₃, NH₃ or NH₄ group turns, a measured coupling is an average, and can be far smaller.", "The remaining notes are on the crystal's structure and ground state.", "In a crystal of molecules, the gap in r²SCAN+rVV10 was typically 35 to 45% narrower than by G₀W₀ in our tests."], "caution": "Some of these results are doubtful; see the notes after them.", "structure": {"cell": {"a": 4.744, "b": 9.321, "c": 11.228, "alpha": 73.33, "beta": 87.3, "gamma": 87.13}, "sites": [["C", "2i", -0.0023, 0.3063, 0.3784], ["C", "2i", 0.0592, 0.456, 0.3186], ["C", "2i", 0.0795, 0.476, 0.7911], ["C", "2i", 0.1911, 0.7692, 0.6702], ["C", "2i", 0.2707, 0.5476, 0.8404], ["C", "2i", 0.2748, 0.0002, 0.169], ["C", "2i", 0.3253, 0.6965, 0.7796], ["C", "2i", 0.4643, 0.2283, 0.1671], ["H", "2i", 0.0587, 0.0337, 0.1889], ["H", "2i", 0.2303, 0.8849, 0.6216], ["H", "2i", 0.3192, 0.8832, 0.2168], ["H", "2i", 0.3113, 0.0232, 0.0689], ["H", "2i", 0.3735, 0.4875, 0.9253], ["O", "2i", 0.0116, 0.881, 0.4372], ["O", "2i", 0.1929, 0.2235, 0.8406], ["O", "2i", 0.1897, 0.7038, 0.0755], ["O", "2i", 0.3038, 0.296, 0.0873], ["O", "2i", 0.3554, 0.2563, 0.5197], ["O", "2i", 0.4711, 0.081, 0.218], ["N", "2i", 0.023, 0.3184, 0.8576], ["N", "2i", 0.1237, 0.2216, 0.4959], ["Cl", "2i", 0.2749, 0.5613, 0.3746]], "relaxed_in": "r²SCAN+rVV10", "starting_structure": "a measured one from the Crystallography Open Database"}, "values": {"sites": {"C1": {"Vzz_1e21_V_per_m2": 2.36, "asymmetry": 0.93}, "C2": {"Vzz_1e21_V_per_m2": -2.56, "asymmetry": 0.5}, "C3": {"Vzz_1e21_V_per_m2": -2.41, "asymmetry": 0.92}, "C4": {"Vzz_1e21_V_per_m2": 3.68, "asymmetry": 0.37}, "C5": {"Vzz_1e21_V_per_m2": 3.76, "asymmetry": 0.39}, "C6": {"Vzz_1e21_V_per_m2": 5.41, "asymmetry": 0.05}, "C7": {"Vzz_1e21_V_per_m2": 2.17, "asymmetry": 0.44}, "C8": {"Vzz_1e21_V_per_m2": 3.1, "asymmetry": 0.91}, "H1": {"Vzz_1e21_V_per_m2": 2.76, "asymmetry": 0.1, "isotope": "2H", "quadrupole_coupling_size_MHz": 0.191, "highest_NQR_line_MHz": 0.148}, "H2": {"Vzz_1e21_V_per_m2": 2.78, "asymmetry": 0.05, "isotope": "2H", "quadrupole_coupling_size_MHz": 0.192, "highest_NQR_line_MHz": 0.147}, "H3": {"Vzz_1e21_V_per_m2": 2.83, "asymmetry": 0.1, "isotope": "2H", "quadrupole_coupling_size_MHz": 0.196, "highest_NQR_line_MHz": 0.152}, "H4": {"Vzz_1e21_V_per_m2": 2.75, "asymmetry": 0.1, "isotope": "2H", "quadrupole_coupling_size_MHz": 0.19, "highest_NQR_line_MHz": 0.147}, "H5": {"Vzz_1e21_V_per_m2": 2.74, "asymmetry": 0.06, "isotope": "2H", "quadrupole_coupling_size_MHz": 0.189, "highest_NQR_line_MHz": 0.145}, "O1": {"Vzz_1e21_V_per_m2": -22.4, "asymmetry": 0.63, "isotope": "17O", "quadrupole_coupling_size_MHz": 13.9, "highest_NQR_line_MHz": 3.9}, "O2": {"Vzz_1e21_V_per_m2": -22.7, "asymmetry": 0.52, "isotope": "17O", "quadrupole_coupling_size_MHz": 14.0, "highest_NQR_line_MHz": 4.02}, "O3": {"Vzz_1e21_V_per_m2": -22.3, "asymmetry": 0.56, "isotope": "17O", "quadrupole_coupling_size_MHz": 13.8, "highest_NQR_line_MHz": 3.93}, "O4": {"Vzz_1e21_V_per_m2": -14.7, "asymmetry": 0.04, "isotope": "17O", "quadrupole_coupling_size_MHz": 9.08, "highest_NQR_line_MHz": 2.72}, "O5": {"Vzz_1e21_V_per_m2": -22.8, "asymmetry": 0.61, "isotope": "17O", "quadrupole_coupling_size_MHz": 14.1, "highest_NQR_line_MHz": 3.99}, "O6": {"Vzz_1e21_V_per_m2": 15.1, "asymmetry": 0.3, "isotope": "17O", "quadrupole_coupling_size_MHz": 9.32, "highest_NQR_line_MHz": 2.75}, "N1": {"Vzz_1e21_V_per_m2": -1.82, "asymmetry": 0.29, "isotope": "14N", "quadrupole_coupling_size_MHz": 0.899, "highest_NQR_line_MHz": 0.739}, "N2": {"Vzz_1e21_V_per_m2": -1.72, "asymmetry": 0.31, "isotope": "14N", "quadrupole_coupling_size_MHz": 0.852, "highest_NQR_line_MHz": 0.704}, "Cl": {"Vzz_1e21_V_per_m2": 38.4, "asymmetry": 0.23, "Vzz_axis": "towards a neighbouring C", "isotope": "35Cl", "quadrupole_coupling_size_MHz": 75.8, "highest_NQR_line_MHz": 38.2}}}, "ground_state": {"method": "r²SCAN+rVV10", "program": "dft", "energy_above_hull_meV_per_atom": 556, "magnetic_order": "none"}, "notes_on_the_results": {"notes": ["By Löwdin's projections, Cl's p orbital along the axis of Vzz holds 1.22 electrons, and the two across it 1.92 each on average. These counts move charge from anions to cations, so they compare only between sites with like neighbours, and to about 0.03 electron. In our tests such counts followed large changes of a gradient, but not always those of about 10%.", "Where the asymmetry is near 1, Vzz's sign and axis say little."]}, "run_times": {"this_property": ["r²SCAN+rVV10 single point with electric field gradients (44 atoms, 84 k-points): 20 s on 16 vCPUs (AMD EPYC).", "r²SCAN+rVV10 single point (44 atoms, 84 k-points): 31 s on 16 vCPUs (AMD EPYC).", "Together these used 14 vCPU-minutes."]}}